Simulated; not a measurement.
{"formula": "AgNb2F11", "space_group": "Ibam", "property": "orbital make-up of the electronic states", "method": {"name": "r²SCAN, with Löwdin's projections of the states", "program": "our DFT code", "known_error": "In our tests on 61 crystals, our DFT code and VASP agreed within 0.05 eV on a centre and 1 point on a share nine times in ten, but another choice of orbitals often changes a share by 10 to 60% of itself, and typically moves a centre by 0.1 eV, or by 0.3 for an early metal's d and 0.7 for a metal's p."}, "notes": ["Our DFT code projects the states on free atoms' orbitals, made orthogonal by Löwdin's method, and our own script averages over energy, so counts and shares are approximate.", "A shell's centre is the mean energy of the middle 80% of its filled states, over all its element's atoms, and its marks are the means around their 10% and 90% points. Its count includes its share of the bonds, so a formally empty shell has one too.", "What a shell has below the lowest energy that is counted, as in the 2s bands of N, O and F, is left out, so its count can be short.", "Energies are from the valence-band top, and states are counted down to −12 eV. A shell may have gaps between its marks, so its centre is a mean and needn't be a level. Weight in a distant band can pull a mark far out, and the centre too.", "The shares of the highest filled and the lowest empty state are means over any states that are degenerate with them. Those within 0.3 eV can differ, since a flatter band nearby can outweigh that state.", "The rest of the states lies in shells that aren't named, such as most elements' outer s, or in no orbital, as between the atoms. Most metals' empty p shells aren't projected on, so their neighbours' counts and shares take in part of that weight.", "The remaining notes are on the crystal's structure and ground state.", "r²SCAN puts Cu's and Ag's filled d levels too high, so such a compound's gap is typically 1 to 2 eV too narrow, and can close."], "values": {"filled_shells": {"Ag 4d": {"electrons_per_atom": 9.9, "centre_eV": -0.29, "lower_mark_eV": -1.3, "upper_mark_eV": -0.1}, "Nb 4d": {"electrons_per_atom": 2.1, "centre_eV": -6.1, "lower_mark_eV": -7.2, "upper_mark_eV": -4.6}, "F 2p": {"electrons_per_atom": 5.5, "centre_eV": -4.39, "lower_mark_eV": -6.5, "upper_mark_eV": -3.0}}, "shares_within_0.3_eV_of_the_valence_band_top_percent": {"Ag 4d": 92, "F 2p": 6, "Nb 4d": 1, "the rest": 1}, "shares_within_0.3_eV_of_the_conduction_band_bottom_percent": {"Nb 4d": 71, "F 2p": 22, "the rest": 7}, "shares_of_the_highest_filled_state_percent": {"Ag 4d": 89, "F 2p": 9, "Nb 4d": 1, "the rest": 1}, "shares_of_the_lowest_empty_state_percent": {"Nb 4d": 74, "F 2p": 21, "the rest": 5}}, "structure": {"cell": {"a": 7.867, "b": 10.122, "c": 10.661}, "sites": [["Ag", "4a", 0, 0, 0.25], ["Nb", "8j", 0.1174, 0.3161, 0], ["F", "4d", 0.5, 0, 0], ["F", "8j", 0.1292, 0.7114, 0], ["F", "16k", 0.1047, 0.1833, 0.1247], ["F", "16k", 0.2422, 0.4059, 0.1247]], "relaxed_in": "r²SCAN", "starting_structure": "a calculated one from the Alexandria database"}, "ground_state": {"method": "r²SCAN", "program": "our DFT code", "energy_above_hull_meV_per_atom": 29, "magnetic_order": "none"}, "run_times": {"this_property": ["Our DFT code, r²SCAN single point with density of states (28 atoms, 4×4×4 k-mesh, 9×9×9 k-mesh for the density of states): 52 s on 16 vCPUs (AMD EPYC)."]}}